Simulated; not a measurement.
{"formula": "MgZn3O4", "space_group": "Cm", "property": "point defect", "of": {"defect": "Al on Mg's site"}, "method": {"name": "r²SCAN supercell at one k-point, searched from several starting structures in PBEsol, corrected for its size, and set against HSE06's band edges", "program": "VASP 6.6.1, with our DFT code for the band edges and the permittivity, and pydefect 0.10.1 for the correction", "known_error": "Twenty donors' levels were 0.15 eV from measured ones on average, but the seven deeper than 0.1 eV were 0.4 off and the worst 1.4; formation energies were 0.5 eV off for Schottky and Frenkel pairs, nearly all in halides, and a like calculation of neutral oxygen vacancies was 0.8 eV off."}, "notes": ["Charges from +1 to −1 were calculated, in a supercell of 72 atoms whose images lie 9.8 Å apart. There, at one mean-value k-point, away from Γ, VASP relaxed eight defect structures with PBEsol, and then, with r²SCAN, the best at each charge that the defect held. A relaxation stops, often at its first step in the second functional, once it is predicted to gain under 4 meV more in the first or 8 meV in the second, and that gain is counted. One that runs out of steps may have up to 50 meV left. The size correction (after Kumagai and Oba) uses a static permittivity of 7.6 to 8.6 by axis.", "The remaining notes are on the crystal's structure and ground state.", "The gap of an oxide of Zn, Cd, In or tetravalent Sn in r²SCAN is often half the real one."], "caution": "Some of these results are doubtful; see the notes after them.", "structure": {"cell": {"a": 11.784, "b": 3.25, "c": 5.609, "beta": 118.43}, "sites": [["Mg", "2a", 0, 0, 0], ["Zn", "2a", 0.2474, 0, 0.9094], ["Zn", "2a", 0.4985, 0, 0.495], ["Zn", "2a", 0.7481, 0, 0.4147], ["O", "2a", 0.0565, 0, 0.7219], ["O", "2a", 0.3064, 0, 0.3042], ["O", "2a", 0.5571, 0, 0.2204], ["O", "2a", 0.8096, 0, 0.8084]], "relaxed_in": "r²SCAN", "starting_structure": "a calculated one from the Materials Project"}, "values": {"host_band_gap_eV": 3.08, "stable_charges": [1, 0], "transition_levels": [{"charges": "+1/0", "above_valence_band_eV": 3.02, "below_conduction_band_eV": 0.05, "kind": "shallow donor"}], "formation_energy_with_fermi_level_at_valence_band_top_eV": {"+1": -2.61, "0": 0.41}, "formation_energy_with_fermi_level_in_mid_gap_eV": -1.08, "growth_for_these_energies": {"favours_the_defect": "most", "chemical_potentials_from_elements_at_0_K_eV": {"Al": -3.59, "Mg": -2.67}, "in_equilibrium_with": ["the phases into which the crystal would decompose, in its place", "elemental Zn", "solid ZnO from the Materials Project", "solid ZnAl₂O₄ from the Materials Project"]}}, "ground_state": {"method": "r²SCAN", "program": "our DFT code", "energy_above_hull_meV_per_atom": 25, "magnetic_order": "none"}, "notes_on_the_results": {"notes": ["Aligned by the mean electrostatic potential, HSE06's valence-band top lies 0.92 eV below r²SCAN's, and its conduction-band bottom 0.34 eV above r²SCAN's, whose gap is 1.81 eV with the supercell's settings. Unless it is said below, a deep level stays put while those edges move, so its depth changes by that edge's shift.", "The level (+1/0) is shallow: no deeper state of its electron was found by a search that began in PBEsol, and a hydrogen-like model with a calculated band mass of 0.25 free-electron masses binds it by roughly 0.054 eV.", "At a charge of +1, it has 4 O at 1.80 Å, where Mg had 4 O at 1.96 Å.", "These energies put the crystal 25 meV per atom above its competing phases of other formulas, which is within the functional's error, so it is taken as level with them, which narrows the chemical potentials' range or fixes them.", "At a charge of −1 the extra electrons spread widely from each of the search's usual starting structures that settled in PBEsol, whose conduction band lies too low. So four distorted starting structures were relaxed again at a k-point where that band lies 0.98 eV higher. None gave a settled structure with those electrons localised in the gap. A DX centre isn't ruled out.", "O₂ is taken as no richer than at 1000 K and 1 bar, and all else is at 0 K. With the Fermi level less than 2.61 eV above the valence-band top its energy is below zero, so it would form until it had pushed the Fermi level back.", "Only the nearest neighbours are listed, so longer bonds may be left out. HSE06 often makes so wide a gap too narrow, by a few tenths of an eV or, in the widest, by over 2 eV, so levels may lie further from one edge or both than is given, and one just inside the true gap may be missed. The edges' error also passes into the formation energies of charged states, and of those with a shallow or localised carrier."]}, "run_times": {"this_property": ["Our DFT code, r²SCAN single point (8 atoms, 96 k-points): 5 s on 4 vCPUs (AMD EPYC 9R45).", "Our DFT code, HSE06 single point with band energies (8 atoms, 108 k-points, bands at 1 k-point): 26 s on 16 vCPUs (AMD EPYC).", "Our DFT code, r²SCAN single point with band energies (8 atoms, 225 k-points, bands at 4 k-points): 7 s on 4 vCPUs (Intel Xeon 6975P-C).", "Our DFT code, r²SCAN DFPT Γ-point phonons, permittivity and Born charges with their ground state (8 atoms, 160 k-points, further k-points of its own for the field's response): 1.8 min on 4 vCPUs (AMD EPYC 9R45).", "pydefect, finite-size charge corrections, 7 runs: 2 to 3 s each on 4 vCPUs (AMD EPYC), summing to 20 s.", "Its runs, timed or not, include those on the perfect crystal, and any on an element, but not those behind its hull of competing phases."]}}